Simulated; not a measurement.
{"formula": "Mg2Ti5C3", "space_group": "R-3m", "property": "electric field gradients and quadrupole couplings", "method": {"name": "r²SCAN", "program": "dft", "known_error": "In our tests on 74 crystals, 83 quadrupole couplings of various elements lay typically 10% from the measured ones, and within 25% four times in five, though small ones can be far off."}, "notes": ["The gradients are for atoms at rest. Vzz is the tensor's principal value of largest size. A coupling is the size of eQVzz/h, for the isotope's tabulated quadrupole moment Q (Stone, IAEA, INDC(NDS)-0833, 2021). A site's number counts its element's sites in the structure's order."], "caution": "Some of these results are doubtful; see the notes after them.", "values": {"sites": {"Mg": {"Vzz_1e21_V_per_m2": -2.05, "asymmetry": 0.0, "isotope": "25Mg", "quadrupole_coupling_size_MHz": 9.89, "highest_NQR_line_MHz": 2.97}, "Ti1": {"Vzz_1e21_V_per_m2": -0.49, "asymmetry": 0.0, "Vzz_axis": "along c", "isotope": "49Ti", "quadrupole_coupling_size_MHz": 2.95, "highest_NQR_line_MHz": 0.633}, "Ti2": {"Vzz_1e21_V_per_m2": 3.34, "asymmetry": 0.0, "Vzz_axis": "along c", "isotope": "49Ti", "quadrupole_coupling_size_MHz": 19.9, "highest_NQR_line_MHz": 4.27}, "Ti3": {"Vzz_1e21_V_per_m2": 4.13, "asymmetry": 0.0, "Vzz_axis": "along c", "isotope": "49Ti", "quadrupole_coupling_size_MHz": 24.7, "highest_NQR_line_MHz": 5.29}, "C1": {"Vzz_1e21_V_per_m2": 0.24, "asymmetry": 0.0}, "C2": {"Vzz_1e21_V_per_m2": 0.46, "asymmetry": 0.0}}}, "structure": {"cell": {"a": 3.093, "c": 52.216}, "sites": [["Mg", "6c", 0, 0, 0.0953], ["Ti", "3a", 0, 0, 0], ["Ti", "6c", 0, 0, 0.1882], ["Ti", "6c", 0, 0, 0.2885], ["C", "3b", 0, 0, 0.5], ["C", "6c", 0, 0, 0.3582]], "relaxed_in": "r²SCAN", "starting_structure": "a calculated one, made by putting other elements into a structure from the Materials Project or the Crystallography Open Database and relaxing it with the learned potential PET-OMat"}, "ground_state": {"method": "r²SCAN", "program": "dft", "energy_above_hull_meV_per_atom": 32, "magnetic_order": "none"}, "notes_on_the_results": {"notes": ["At Mg, C1 and C2, a coarser mesh of k-points may change the gradient by up to a quarter, or by 0.04 × 10²¹ V/m² where it is small."]}, "run_times": {"this_property": ["r²SCAN single point with electric field gradients, 2 runs (10 atoms): 8 s (1,323 k-points) and 15 s (2,704 k-points) on 16 vCPUs (AMD EPYC)."]}}